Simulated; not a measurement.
{"film": "amorphous InGaZnO₄ (cooled at 3 K/ps)", "atoms_in_a_cell": {"In": 24, "Ga": 24, "Zn": 24, "O": 96}, "method": "Plane-wave PAW calculations in our DFT code, on periodic amorphous cells of about 72 metal atoms, which a learned potential quenched and r²SCAN relaxed. The other methods are single points there, and the nuclei are at rest. DD-PBE0 has 1/ε∞ of exact exchange, and HISS is a double range-separated hybrid. DD-RSH-CAM has Thomas and Fermi's range here, counting the d shells, which isn't fitted to ε(q) as the published method's is. In the gaps that share is 0.275 and that range 1.29 Å⁻¹, while for ε∞ DD-PBE0's share is 1.11 over r²SCAN's ε∞ of the cell. The structures are from the one k-point (¼, ¼, ¼), and the levels and masses from a 2×2×2 mesh that includes Γ. Permittivities are by perturbation theory, with the field on a shifted 2×2×2 mesh. The middle of the smooth cutoff is at 540 eV, or 510 in the hybrids and 570 in TASK, and the ageing's trials were at 330.", "film's_making": "The film is modelled by 8 cubic, periodic and stoichiometric cells of 168 atoms, with no surface and no hydrogen of their own. A learned potential cooled each from a melt, at 3 K/ps from 1,900 to 700 K, at no pressure. r²SCAN relaxed the cells to zero pressure, though a cube keeps a shear stress of about 1 GPa, and aged them: it put a vacancy (neutral, and +2) or a proton at each O, or a hydride beside each metal atom, relaxed, undid that and relaxed again, and kept any form that was over 0.04 eV lower with no O–O or metal–metal bond. A wider search can still find lower ones. A sputtered or ALD film isn't made so, and its structure may differ.", "definitions": "The gap is from the highest filled level to the lowest empty one. The former is a localised tail state, so it isn't a Tauc gap. An edge's zero is the electrostatic potential within 0.5 Å of the O nuclei, less the free atom's, as a mean. It depends on the PAW datasets, so only changes between films in one method mean anything. Those aren't band offsets, since the zero moves with O's neighbours, as a core level does. The mass is the mean of three at the conduction band's minimum, with no carriers. The ions' part is harmonic and at fixed strain, and one soft mode can raise it greatly, so a film's is its cells' median. A metal atom is bonded to each O within 2.65 Å for In, 2.4 for Ga and 2.5 for Zn. The number of atoms that a state is spread over is the inverse of the sum of their shares' squares. Bragg strength is the mean of the three largest |⟨exp(ik·r)⟩|², and crystal-like atoms are counted by Steinhardt's q₆, each for the more ordered of the cations and the anions. A cell that passed 0.35 or 25% was dropped.", "known_errors": "In one cell of InGaZnO₄, Γ alone gave gaps within 0.05 eV (1.1%) of this mesh's in r²SCAN, TASK, HSE06, PBE0, DD-RSH-CAM and G₀W₀, and finer meshes raised r²SCAN's ε∞ by 0.4%. G₀W₀'s gap there, at Γ, was 21% wider from HSE06 than from r²SCAN. Before any ageing, eight cells of InGaZnO₄ that were three times as large had mean gaps at Γ 11 ± 4% narrower in r²SCAN and 7 ± 2% in HSE06 than eight of this size (with standard errors). So the gap isn't converged in size, probably since a larger cell holds a deeper tail state. In r²SCAN those cells were 1.3 ± 0.8% denser, and their mean bonds 0.1 to 0.2% longer. For ten cells drawn at random across the films, r²SCAN in VASP (at 600 eV, with its own PAW datasets) gave gaps at Γ 1.2 to 2.7% narrower than our DFT code's, and pressures of 0.8 to 1.1 GPa, which our DFT code's stiffnesses turn into 0.8 to 1.2% more volume. With harder datasets, at 750 eV and Γ alone, one of them had −0.6 GPa.", "lab_check": "Against measured films, r²SCAN's densities of InGaZnO₄, In₂O₃ and Ga₂O₃ were 2.3% off and the peaks of six bond lengths 0.9% (root mean squares), within our bars of 5 and 2%. Ten measured gaps, of eight compositions from In:Ga:Zn 1:0:1 to Ga₂O₃, were compared with the nearest of ours. On average HSE06's were 21% too narrow, which misses our bar of 15%, r²SCAN's 56%, TASK's 25% and those of G₀W₀ on r²SCAN 6%, while HISS's were 8% too wide, DD-PBE0's 9% and DD-RSH-CAM's 34%. A measured gap is an extrapolated onset, which leaves out the tail states that set these. HSE06's changes with composition were off by 18% of the measured changes (0.14 eV), within our bar of 50%. With no bar set, for InGaZnO₄ and Ga₂O₃ the root of DD-PBE0's ε∞ was 3 to 5% under the refractive index at 620 to 980 nm, and that ε∞ with the ions' part was 1 and 10% over the static permittivity. The masses and edges weren't checked.", "cell": 7, "structure_in_r²SCAN": {"cube's_side_Å": 12.8984, "positions_Å": ["In 6.729 7.541 3.404", "In 10.895 2.918 11.844", "In 11.014 11.008 9.027", "In 8.998 9.928 5.335", "In 5.806 1.105 1.842", "In 8.786 4.766 5.017", "In 11.454 12.525 6.204", "In 4.331 7.258 7.772", "In 11.787 10.408 3.291", "In 3.366 4.225 7.854", "In 12.761 2.429 1.564", "In 1.954 6.506 9.787", "In 9.290 4.708 9.325", "In 0.691 7.254 2.346", "In 5.919 6.560 10.588", "In 1.438 9.746 5.002", "In 3.121 3.111 1.661", "In 8.247 12.236 7.317", "In 8.430 2.818 1.871", "In 3.372 2.251 4.845", "In 0.422 5.008 12.731", "In 3.394 9.288 10.940", "In 8.094 1.412 9.842", "In 6.796 4.178 7.784", "Ga 0.816 4.582 3.663", "Ga 8.032 11.102 10.005", "Ga 3.307 12.070 6.394", "Ga 5.419 11.793 11.728", "Ga 10.497 7.577 3.972", "Ga 1.618 9.894 8.385", "Ga 5.426 5.469 5.149", "Ga 0.926 12.214 1.325", "Ga 12.766 4.061 9.169", "Ga 10.925 7.669 0.814", "Ga 7.862 12.193 0.317", "Ga 5.916 10.657 2.104", "Ga 6.360 2.592 4.495", "Ga 11.028 2.458 4.264", "Ga 1.377 6.355 5.858", "Ga 5.253 1.266 7.540", "Ga 11.376 6.847 9.259", "Ga 12.582 1.101 9.163", "Ga 11.936 8.743 6.772", "Ga 6.059 12.510 4.802", "Ga 7.144 3.878 11.520", "Ga 4.765 1.867 11.520", "Ga 4.852 9.627 5.015", "Ga 6.640 9.101 7.758", "Zn 10.617 0.006 1.611", "Zn 8.018 6.292 0.420", "Zn 5.830 8.310 0.107", "Zn 3.351 12.540 3.095", "Zn 9.132 2.329 6.708", "Zn 11.366 5.082 6.380", "Zn 9.101 7.127 6.977", "Zn 1.743 1.802 11.591", "Zn 10.824 5.021 2.165", "Zn 0.733 0.322 4.270", "Zn 12.864 8.342 11.739", "Zn 2.940 12.848 9.565", "Zn 11.921 0.086 11.879", "Zn 9.014 9.799 2.362", "Zn 5.856 4.730 1.233", "Zn 8.909 0.060 4.179", "Zn 3.070 9.513 2.085", "Zn 3.481 6.371 3.009", "Zn 3.348 6.568 0.244", "Zn 3.736 4.561 11.176", "Zn 10.457 10.509 12.100", "Zn 1.008 11.169 11.273", "Zn 0.534 2.805 6.396", "Zn 9.107 8.093 11.052", "O 9.695 11.948 0.141", "O 2.785 6.133 6.942", "O 8.737 8.337 3.781", "O 0.559 9.154 3.230", "O 11.378 1.365 0.377", "O 12.141 12.574 8.135", "O 11.348 1.345 10.504", "O 8.556 5.357 7.385", "O 7.649 10.614 1.414", "O 2.267 10.972 9.748", "O 6.488 3.140 2.629", "O 10.112 10.953 7.013", "O 4.840 9.525 1.203", "O 3.273 9.565 4.122", "O 8.043 8.651 6.668", "O 0.274 4.809 5.684", "O 6.883 0.717 8.146", "O 10.159 6.344 5.399", "O 7.192 4.933 9.882", "O 1.318 0.934 9.952", "O 6.527 2.192 11.016", "O 6.437 6.809 1.478", "O 12.199 3.492 3.287", "O 4.001 5.739 9.469", "O 9.567 0.595 6.061", "O 9.736 6.372 1.132", "O 9.505 3.957 3.173", "O 11.554 4.038 0.617", "O 10.727 8.901 2.187", "O 2.090 3.273 3.535", "O 11.065 9.022 5.127", "O 7.133 5.813 4.496", "O 1.470 2.906 0.262", "O 1.515 4.712 8.863", "O 0.985 12.738 12.453", "O 9.035 3.233 11.001", "O 7.411 7.550 11.865", "O 5.382 5.529 6.987", "O 12.667 9.795 8.144", "O 7.718 4.261 0.383", "O 7.842 1.033 1.039", "O 0.675 8.052 6.180", "O 3.974 1.513 2.892", "O 4.383 7.558 11.795", "O 0.875 0.820 2.429", "O 4.314 0.147 10.995", "O 10.169 1.238 3.127", "O 11.396 5.131 8.402", "O 3.958 5.066 1.560", "O 5.077 2.994 8.124", "O 6.199 9.543 3.740", "O 10.801 8.632 12.135", "O 5.993 7.861 8.958", "O 2.382 11.344 1.985", "O 9.133 12.512 9.297", "O 2.575 0.131 4.956", "O 10.407 3.454 5.718", "O 7.124 10.715 8.464", "O 12.513 2.604 8.102", "O 7.156 0.934 3.894", "O 0.997 5.151 1.854", "O 5.278 1.224 5.635", "O 2.432 2.851 6.585", "O 5.212 10.127 11.155", "O 5.303 12.090 3.119", "O 12.368 1.440 5.302", "O 3.338 2.761 10.815", "O 0.021 7.271 10.092", "O 2.219 10.611 6.780", "O 9.788 11.180 3.715", "O 4.781 6.938 4.261", "O 5.143 8.827 6.647", "O 2.175 5.715 11.773", "O 12.662 7.102 0.372", "O 2.664 7.650 1.696", "O 5.518 4.881 11.949", "O 12.804 11.469 4.892", "O 8.579 2.889 8.423", "O 11.723 6.512 3.121", "O 1.761 6.242 4.066", "O 12.415 4.115 10.955", "O 7.510 3.226 5.818", "O 4.691 2.257 0.417", "O 4.888 3.761 4.766", "O 11.922 11.227 10.939", "O 3.782 0.183 7.843", "O 7.295 12.101 11.343", "O 4.873 11.378 5.732", "O 9.877 6.507 10.243", "O 1.544 9.396 11.905", "O 12.108 11.586 1.614", "O 9.408 9.934 10.297", "O 5.840 12.219 0.579", "O 2.686 8.381 9.001", "O 10.784 7.804 7.816", "O 7.610 11.605 5.427"], "greatest_shear_stress_from_being_held_cubic_GPa": 1.1}, "network_in_r²SCAN": {"percent_of_atoms_by_their_number_of_bonds": {"In": {"4": 4, "5": 38, "6": 54, "7": 4}, "Ga": {"4": 67, "5": 33}, "Zn": {"4": 88, "5": 12}, "O": {"2": 1, "3": 48, "4": 50, "5": 1}}, "bonds'_quartiles_Å": {"In–O": [2.111, 2.168, 2.219], "Ga–O": [1.833, 1.861, 1.906], "Zn–O": [1.953, 1.991, 2.042]}, "percent_of_linked_polyhedra_that_share": {"a corner": 80, "an edge": 20, "a face": 1}, "radius_of_a_cell's_widest_void_to_the_nuclei_Å": 2.6, "Bragg_strength": 0.18, "percent_of_crystal-like_atoms": 5, "mean_Bader_charges_e": {"In": 1.95, "Ga": 1.95, "Zn": 1.31, "O": -1.3}}, "edge_states_in_HSE06": {"highest_filled": {"atoms_that_it_is_spread_over": 8, "percent_on": {"In": 2, "Ga": 2, "Zn": 7, "O": 89}}, "lowest_empty": {"atoms_that_it_is_spread_over": 144, "percent_on": {"In": 23, "Ga": 12, "Zn": 14, "O": 51}}}, "warnings_on_these_values": ["permittivities: soft_polar_mode"], "values": {"gap, in eV": {"r²SCAN": 1.55, "TASK": 2.54, "HSE06": 2.64, "HISS": 3.56, "DD-PBE0": 3.58, "DD-RSH-CAM": 4.32, "G₀W₀ on r²SCAN": 3.07}, "valence edge against a reference at the O atoms, in eV": {"r²SCAN": -10.29, "TASK": -10.8, "HSE06": -11.09, "HISS": -12.11, "DD-PBE0": -11.68, "DD-RSH-CAM": -12.44}, "conduction edge against a reference at the O atoms, in eV": {"r²SCAN": -8.74, "TASK": -8.26, "HSE06": -8.45, "HISS": -8.55, "DD-PBE0": -8.1, "DD-RSH-CAM": -8.12}, "electron's effective mass, in m₀": {"r²SCAN": 0.24, "TASK": 0.298, "HSE06": 0.266}, "optical permittivity ε∞": {"r²SCAN": 3.98, "DD-PBE0": 3.58}, "ions' part of the static permittivity": {"r²SCAN": 9.2}, "density, in g/cm³": {"r²SCAN": 5.83}, "mean In–O bond, in Å": {"r²SCAN": 2.181}, "mean Ga–O bond, in Å": {"r²SCAN": 1.887}, "mean Zn–O bond, in Å": {"r²SCAN": 2.004}, "mean number of bonds of In": {"r²SCAN": 5.58}, "mean number of bonds of Ga": {"r²SCAN": 4.33}, "mean number of bonds of Zn": {"r²SCAN": 4.12}, "mean number of bonds of O": {"r²SCAN": 3.51}}, "ageing_in_r²SCAN": {"trials": 546, "of_which_lowered_the_cell": 3, "lower_forms_taken": 3, "each_cell's_fall_in_energy_eV": [0.84], "like_trials_afterwards_at_random_sites": 24, "falls_of_over_0.04_eV_in_those": []}, "note_on_the_runs": "A run of the ageing, or of its test, holds dozens to hundreds of relaxations, of which only the longest gives the steps and atoms below. A figure in a warning there is one run's.", "run_times": ["anneals by molecular dynamics, and relaxations with a learned potential, and not DFT, 35 runs (168 atoms): 156 to 1,033 s each on one shared H100.", "r²SCAN relaxation of the atoms and the volume, in our DFT code, 2 runs (168 atoms): 9 to 10 s each on one H200.", "r²SCAN relaxations that age the cell, in our DFT code, 2 runs (167 atoms): 561 to 1,211 s each on one H200.", "permittivities by perturbation theory, in r²SCAN and then DD-PBE0, in our DFT code (168 atoms): 167 s on one H200.", "single points in r²SCAN, TASK, HSE06, HISS, DD-PBE0, DD-RSH-CAM, with the search for lower states, in our DFT code (168 atoms): 205 s on one H200.", "G₀W₀ on r²SCAN, in our DFT code (168 atoms): 38 s on one H200.", "effective masses by perturbation theory, in r²SCAN, TASK and HSE06, in our DFT code (168 atoms): 21 s on one H200.", "r²SCAN relaxations that test the cell's ageing, in our DFT code (167 atoms): 85 s on one H200."]}